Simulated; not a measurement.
{"formula": "CaMnO3", "space_group": "Cmcm", "property": "effective masses", "method": {"name": "r²SCAN+U without spin–orbit coupling or phonons, as the bare bands' conductivity masses, averaged over each edge's carriers at 300 K", "program": "The DFT code and BoltzTraP2 26.3.1", "known_error": "We have no test on magnets, whose masses depend strongly on the functional and the U."}, "notes": ["A carrier's mass is the harmonic mean over directions.", "The distance to the next band is the least at one k-point, among the states within 0.1 eV of the edge.", "A density-of-states mass is that of one band with both spins which would hold as many carriers.", "The moments are held in their order, which a real crystal may have lost at 300 K. Another order, even of nearly the same energy, can halve or double a heavy mass.", "Values are capped at 50 mₑ. A heavier mass is only rough, and the interpolation's noise can make it far too light.", "These masses can depend strongly on the U, and with the same U two codes differed by a quarter in one of our tests. Real carriers in such a crystal may hop as small polarons, which are left out.", "Coordinates of k are in the reciprocal axes of the conventional cell.", "The remaining notes are on the crystal's structure and ground state.", "In our tests on oxides, the gap in r²SCAN with a U missed measured ones by 0.5 eV on average, and was about as often too wide as too narrow.", "r²SCAN+U can choose the wrong magnetic order, or give one to a crystal that really has none."], "caution": "Some of these results are doubtful; see the notes after them.", "values": {"electron_mass_mₑ": 1.6, "electron_masses_by_direction_mₑ": {"along c": 0.58, "along b": 17, "along a": 25}, "electron_density_of_states_mass_mₑ": 5.7, "effective_density_of_conduction_states_at_300_K_per_cm3": 3.4e+20, "conduction_bottom_at": "zone-boundary point k = (0.5, 0.5, 0)", "distance_to_the_next_conduction_band_of_its_spin_eV": 0.11, "distance_to_the_conduction_bottom_of_the_other_spin_eV": 0.58, "hole_mass_mₑ": 2.8, "hole_masses_by_direction_mₑ": {"along a": 1.7, "along c": 2.2, "along b": "over 50"}, "hole_density_of_states_mass_mₑ": 3.3, "effective_density_of_valence_states_at_300_K_per_cm3": 1.5e+20, "valence_top_at": "near k = (0, 0.58, 0)", "distance_to_the_next_valence_band_of_its_spin_eV": 0.29, "distance_to_the_valence_top_of_the_other_spin_eV": 0.28}, "structure": {"cell": {"a": 2.936, "b": 9.818, "c": 7.163}, "sites": [["Ca", "4c", 0, 0.2568, 0.25], ["Mn", "4a", 0, 0, 0], ["O", "4c", 0, 0.9361, 0.25], ["O", "8f", 0, 0.3755, 0.548]], "relaxed_in": "r²SCAN+U (U = 1.7 eV on Mn)", "starting_structure": "a calculated one from the Open Quantum Materials Database"}, "ground_state": {"method": "r²SCAN+U", "program": "dft", "energy_above_hull_meV_per_atom": 44, "magnetic_order": "ferromagnetic"}, "notes_on_the_results": {"notes": ["Holes, whose edge lies at a point near k = (0, 0.58, 0): 1.71 mₑ along a, 2.16 along c and 59 along b, with a harmonic mean of 2.82. Their density-of-states mass, that of one band with both spins which would hold as many carriers as all their valleys do, is 3.29 mₑ. At the edge's own wavevector, the next band of its spin lies 0.39 eV lower. Among the states within 0.1 eV of the edge, that vertical distance falls to about 0.29 eV. The other spin's edge lies about 0.28 eV lower.", "The gap of these bands, 1.49 eV, is well under HSE06's, 2.73, but HSE06 can overstate the gaps of such compounds, so either may be the nearer.", "The remaining notes are on the crystal's structure and ground state.", "Another structure of this formula, one from the Materials Project in space group Pnma, lies 32 meV per atom below the crystal."]}, "run_times": {"this_property": ["r²SCAN+U single point with band energies, 5 runs (10 atoms, 432 k-points, spin-polarised): from 10 s (bands at 114 k-points) to 24 s (bands at 320 k-points) on 16 vCPUs, summing to 84 s.", "BoltzTraP2, band interpolation and Boltzmann transport (10 atoms, 8 bands, 610 irreducible k-points): 11 s on 4 vCPUs (Intel Xeon).", "Together these used 23 vCPU-minutes."]}}